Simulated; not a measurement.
{"series": "A free film of a compound in the phase rutile (P4₂/mnm) with (110) faces, 4 layers of cations thick, in a 2×1 cell, at its crystal's own lattice, with 2 × (HF taken up) on each face of the cell", "what_changes": "the compound", "about": "These values are gathered from the members' own records, and the series may have further members that aren't given here. A pair of members is compared in the methods that have both. The methods disagree on it if two put it in opposite orders, each by more than any stated margin, and it's otherwise too close to tell if one is within that margin. Signs are counted likewise. A percentage is null where the mean size is within the margin. Agreement between methods doesn't show that they're right.", "quantities": [{"quantity": "the mean surface energy of its two faces, against free HF at 0 K, in J/m²", "methods_and_checks": ["Single points, in VASP unless another code is named, on r²SCAN+rVV10 structures that the learned potential PET-MAD searched, at 0 K with static nuclei. One-shot HSE06 is HSE06's energy and levels on r²SCAN+rVV10's orbitals, without self-consistency. It hasn't been checked against measurements. A search with twice the effort, from another seed, found a lower form, by over 0.02 J/m², in 3 of 34 films with an ending or moved ions that keep their phase. The largest gain was 0.09 J/m², or 8% of their mean surface energy. The records give the forms so found, but a film with no such start may have missed as much."], "members": [{"member": "TiO2", "r²SCAN+rVV10": -0.349, "r²SCAN": -0.476, "PBEsol": -0.459, "LDA": -0.502, "one-shot HSE06": -0.448}, {"member": "SnO2", "r²SCAN+rVV10": -0.118, "r²SCAN": -0.234, "PBEsol": -0.259, "LDA": -0.315, "one-shot HSE06": -0.191}, {"member": "GeO2", "r²SCAN+rVV10": -0.175, "r²SCAN": -0.307, "PBEsol": -0.327, "LDA": -0.418, "one-shot HSE06": -0.247}], "agreement": {"margin": 0.02, "all methods": {"on_each_member's_sign": {"agree": 3, "disagree": 0}, "on_each_pair's_order": {"agree": 3, "disagree": 0}}, "r²SCAN against r²SCAN+rVV10": {"on_each_member's_sign": {"agree": 3, "disagree": 0}, "on_each_pair's_order": {"agree": 3, "disagree": 0}, "mean_difference": -0.125, "mean_absolute_difference_as_percent_of_the_mean_size": 58.4, "mean_absolute_difference_in_changes_between_members_as_percent_of_their_mean_size": 6.9}, "PBEsol against r²SCAN+rVV10": {"on_each_member's_sign": {"agree": 3, "disagree": 0}, "on_each_pair's_order": {"agree": 3, "disagree": 0}, "mean_difference": -0.134, "mean_absolute_difference_as_percent_of_the_mean_size": 62.8, "mean_absolute_difference_in_changes_between_members_as_percent_of_their_mean_size": 18.2}, "LDA against r²SCAN+rVV10": {"on_each_member's_sign": {"agree": 3, "disagree": 0}, "on_each_pair's_order": {"agree": 3, "disagree": 0}, "mean_difference": -0.198, "mean_absolute_difference_as_percent_of_the_mean_size": 92.4, "mean_absolute_difference_in_changes_between_members_as_percent_of_their_mean_size": 39.0}, "one-shot HSE06 against r²SCAN+rVV10": {"on_each_member's_sign": {"agree": 3, "disagree": 0}, "on_each_pair's_order": {"agree": 3, "disagree": 0}, "mean_difference": -0.0813, "mean_absolute_difference_as_percent_of_the_mean_size": 38.0, "mean_absolute_difference_in_changes_between_members_as_percent_of_their_mean_size": 11.7}}}, {"quantity": "the film's energy over the compound's usual crystal, against free HF at 0 K, in meV per cation", "methods_and_checks": ["Single points, in VASP unless another code is named, on r²SCAN+rVV10 structures that the learned potential PET-MAD searched, at 0 K with static nuclei. One-shot HSE06 is HSE06's energy and levels on r²SCAN+rVV10's orbitals, without self-consistency. It hasn't been checked against measurements. A search with twice the effort, from another seed, found a lower form, by over 0.02 J/m², in 3 of 34 films with an ending or moved ions that keep their phase. The largest gain was 0.09 J/m², or 8% of their mean surface energy. The records give the forms so found, but a film with no such start may have missed as much."], "members": [{"member": "TiO2", "r²SCAN+rVV10": -104.2, "r²SCAN": -141.9, "PBEsol": -136.9, "LDA": -149.9, "one-shot HSE06": -133.8}, {"member": "SnO2", "r²SCAN+rVV10": -39.6, "r²SCAN": -78.3, "PBEsol": -86.7, "LDA": -105.8, "one-shot HSE06": -64.0}, {"member": "GeO2", "r²SCAN+rVV10": -48.8, "r²SCAN": -85.7, "PBEsol": -91.3, "LDA": -116.9, "one-shot HSE06": -69.0}], "agreement": {"margin": 3.0, "all methods": {"on_each_member's_sign": {"agree": 3, "disagree": 0}, "on_each_pair's_order": {"agree": 3, "disagree": 0}}, "r²SCAN against r²SCAN+rVV10": {"on_each_member's_sign": {"agree": 3, "disagree": 0}, "on_each_pair's_order": {"agree": 3, "disagree": 0}, "mean_difference": -37.8, "mean_absolute_difference_as_percent_of_the_mean_size": 58.8, "mean_absolute_difference_in_changes_between_members_as_percent_of_their_mean_size": 2.8}, "PBEsol against r²SCAN+rVV10": {"on_each_member's_sign": {"agree": 3, "disagree": 0}, "on_each_pair's_order": {"agree": 3, "disagree": 0}, "mean_difference": -40.8, "mean_absolute_difference_as_percent_of_the_mean_size": 63.5, "mean_absolute_difference_in_changes_between_members_as_percent_of_their_mean_size": 22.3}, "LDA against r²SCAN+rVV10": {"on_each_member's_sign": {"agree": 3, "disagree": 0}, "on_each_pair's_order": {"agree": 3, "disagree": 0}, "mean_difference": -60.0, "mean_absolute_difference_as_percent_of_the_mean_size": 93.5, "mean_absolute_difference_in_changes_between_members_as_percent_of_their_mean_size": 34.7}, "one-shot HSE06 against r²SCAN+rVV10": {"on_each_member's_sign": {"agree": 3, "disagree": 0}, "on_each_pair's_order": {"agree": 3, "disagree": 0}, "mean_difference": -24.7, "mean_absolute_difference_as_percent_of_the_mean_size": 38.5, "mean_absolute_difference_in_changes_between_members_as_percent_of_their_mean_size": 14.6}}}, {"quantity": "the film's gap, in eV", "methods_and_checks": ["Single points, in VASP unless another code is named, on r²SCAN+rVV10 structures that the learned potential PET-MAD searched, at 0 K with static nuclei. One-shot HSE06 is HSE06's energy and levels on r²SCAN+rVV10's orbitals, without self-consistency. The crystals' ionisation energies in HSE06, one-shot or self-consistent, against 9 from photoemission on oxides and GaN: 7% off on average (our mark is 10%), and 3 are too large in size; the changes between them are 71% off (mark 50%), and 24 of 27 go the right way. This missed our marks. A search with twice the effort, from another seed, found a lower form, by over 0.02 J/m², in 3 of 34 films with an ending or moved ions that keep their phase. The largest gain was 0.09 J/m², or 8% of their mean surface energy. The records give the forms so found, but a film with no such start may have missed as much. With hydrogen on the faces, the levels depend on which of several nearly tied arrangements is lowest. In 33 of our first 94 watered films with several forms, those within 0.1 eV of each other differed by over 0.5 eV in the vacuum's step, and by up to 1.9 eV, or 30% of an ionisation energy. One-shot gaps are wider than self-consistent ones by 10% in TiO2, 32% in CeO2, and within 5% of them in our other compounds that had both."], "members": [{"member": "TiO2", "r²SCAN+rVV10": 2.39, "one-shot HSE06": 3.99}, {"member": "SnO2", "r²SCAN+rVV10": 2.26, "one-shot HSE06": 3.35}, {"member": "GeO2", "r²SCAN+rVV10": 2.96, "one-shot HSE06": 4.18}], "agreement": {"margin": 0.05, "one-shot HSE06 against r²SCAN+rVV10": {"on_each_member's_sign": {"agree": 3, "disagree": 0}, "on_each_pair's_order": {"agree": 3, "disagree": 0}, "mean_difference": 1.3, "mean_absolute_difference_as_percent_of_the_mean_size": 51.4, "mean_absolute_difference_in_changes_between_members_as_percent_of_their_mean_size": 72.9}}}, {"quantity": "the crystal's ionisation energy through the film's faces, as their mean, in eV", "methods_and_checks": ["Single points, in VASP unless another code is named, on r²SCAN+rVV10 structures that the learned potential PET-MAD searched, at 0 K with static nuclei. One-shot HSE06 is HSE06's energy and levels on r²SCAN+rVV10's orbitals, without self-consistency. The crystals' ionisation energies in HSE06, one-shot or self-consistent, against 9 from photoemission on oxides and GaN: 7% off on average (our mark is 10%), and 3 are too large in size; the changes between them are 71% off (mark 50%), and 24 of 27 go the right way. This missed our marks. A search with twice the effort, from another seed, found a lower form, by over 0.02 J/m², in 3 of 34 films with an ending or moved ions that keep their phase. The largest gain was 0.09 J/m², or 8% of their mean surface energy. The records give the forms so found, but a film with no such start may have missed as much. With hydrogen on the faces, the levels depend on which of several nearly tied arrangements is lowest. In 33 of our first 94 watered films with several forms, those within 0.1 eV of each other differed by over 0.5 eV in the vacuum's step, and by up to 1.9 eV, or 30% of an ionisation energy. One-shot gaps are wider than self-consistent ones by 10% in TiO2, 32% in CeO2, and within 5% of them in our other compounds that had both."], "members": [{"member": "TiO2", "r²SCAN+rVV10": 7.19, "one-shot HSE06": 7.87}, {"member": "SnO2", "r²SCAN+rVV10": 8.53, "one-shot HSE06": 9.4}, {"member": "GeO2", "r²SCAN+rVV10": 8.15, "one-shot HSE06": 9.05}], "agreement": {"margin": 0.05, "one-shot HSE06 against r²SCAN+rVV10": {"on_each_member's_sign": {"agree": 3, "disagree": 0}, "on_each_pair's_order": {"agree": 3, "disagree": 0}, "mean_difference": 0.817, "mean_absolute_difference_as_percent_of_the_mean_size": 10.3, "mean_absolute_difference_in_changes_between_members_as_percent_of_their_mean_size": 16.4}}}, {"quantity": "the energy of the change from the bare film, against free HF at 0 K, in eV for each (HF taken up)", "methods_and_checks": ["Single points, in VASP unless another code is named, on r²SCAN+rVV10 structures that the learned potential PET-MAD searched, at 0 K with static nuclei. One-shot HSE06 is HSE06's energy and levels on r²SCAN+rVV10's orbitals, without self-consistency. It hasn't been checked against measurements. A search with twice the effort, from another seed, found a lower form, by over 0.02 J/m², in 3 of 34 films with an ending or moved ions that keep their phase. The largest gain was 0.09 J/m², or 8% of their mean surface energy. The records give the forms so found, but a film with no such start may have missed as much."], "members": [{"member": "TiO2", "r²SCAN+rVV10": -1.412, "r²SCAN": -1.281, "PBEsol": -1.173, "LDA": -1.52, "one-shot HSE06": -1.088}, {"member": "SnO2", "r²SCAN+rVV10": -2.191, "r²SCAN": -2.062, "PBEsol": -1.871, "LDA": -2.229, "one-shot HSE06": -1.886}, {"member": "GeO2", "r²SCAN+rVV10": -1.785, "r²SCAN": -1.636, "PBEsol": -1.482, "LDA": -1.894, "one-shot HSE06": -1.424}], "agreement": {"margin": 0.03, "all methods": {"on_each_member's_sign": {"agree": 3, "disagree": 0}, "on_each_pair's_order": {"agree": 3, "disagree": 0}}, "r²SCAN against r²SCAN+rVV10": {"on_each_member's_sign": {"agree": 3, "disagree": 0}, "on_each_pair's_order": {"agree": 3, "disagree": 0}, "mean_difference": 0.136, "mean_absolute_difference_as_percent_of_the_mean_size": 7.6, "mean_absolute_difference_in_changes_between_members_as_percent_of_their_mean_size": 2.6}, "PBEsol against r²SCAN+rVV10": {"on_each_member's_sign": {"agree": 3, "disagree": 0}, "on_each_pair's_order": {"agree": 3, "disagree": 0}, "mean_difference": 0.287, "mean_absolute_difference_as_percent_of_the_mean_size": 16.0, "mean_absolute_difference_in_changes_between_members_as_percent_of_their_mean_size": 10.4}, "LDA against r²SCAN+rVV10": {"on_each_member's_sign": {"agree": 3, "disagree": 0}, "on_each_pair's_order": {"agree": 3, "disagree": 0}, "mean_difference": -0.085, "mean_absolute_difference_as_percent_of_the_mean_size": 4.7, "mean_absolute_difference_in_changes_between_members_as_percent_of_their_mean_size": 9.1}, "one-shot HSE06 against r²SCAN+rVV10": {"on_each_member's_sign": {"agree": 3, "disagree": 0}, "on_each_pair's_order": {"agree": 3, "disagree": 0}, "mean_difference": 0.33, "mean_absolute_difference_as_percent_of_the_mean_size": 18.4, "mean_absolute_difference_in_changes_between_members_as_percent_of_their_mean_size": 7.2}}}, {"quantity": "the mean surface stress, in N/m", "methods_and_checks": ["Single points, in VASP unless another code is named, on r²SCAN+rVV10 structures that the learned potential PET-MAD searched, at 0 K with static nuclei. One-shot HSE06 is HSE06's energy and levels on r²SCAN+rVV10's orbitals, without self-consistency. It hasn't been checked against measurements. A search with twice the effort, from another seed, found a lower form, by over 0.02 J/m², in 3 of 34 films with an ending or moved ions that keep their phase. The largest gain was 0.09 J/m², or 8% of their mean surface energy. The records give the forms so found, but a film with no such start may have missed as much."], "members": [{"member": "TiO2", "r²SCAN+rVV10": 0.5}, {"member": "SnO2", "r²SCAN+rVV10": 1.07}, {"member": "GeO2", "r²SCAN+rVV10": 0.8}]}]}